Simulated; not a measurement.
{"formula": "CaZnFe(AsO4)2(O2)", "space_group": "P-1", "property": "band gap and magnetic moments under pressure", "method": {"name": "r²SCAN+U (U = 2.5 eV on Fe), from cells of slightly less and more volume with the shape and atoms relaxed, at 0 K", "program": "dft", "known_error": "In our tests of r²SCAN on nine mostly stiff crystals without moments, the gap's dE/d ln V was on average 1.0 eV from the measured one and its dE/dP 7 meV per GPa, though a soft crystal's error per GPa can be many times that, and those tests say nothing of a magnet's slopes."}, "notes": ["The remaining notes are on the crystal's structure and ground state.", "In our tests on oxides, the gap in r²SCAN with a U missed measured ones by 0.5 eV on average, and was about as often too wide as too narrow.", "r²SCAN+U can choose the wrong magnetic order, or give one to a crystal that really has none."], "caution": "Some of these results are doubtful; see the notes after them.", "values": {"gap_slope_with_pressure_meV_per_GPa": -10.8, "gap_slope_with_log_volume_eV": 0.68, "least_direct_gap_slope_with_log_volume_eV": 0.73, "log_moment_slope_with_log_volume": 0.05, "hydrostatic_bulk_modulus_GPa": 63.3}, "structure": {"cell": {"a": 5.194, "b": 5.26, "c": 7.41, "alpha": 73.62, "beta": 73.86, "gamma": 76.5}, "sites": [["Ca", "1a", 0, 0, 0], ["Zn", "1g", 0, 0.5, 0.5], ["Fe", "1f", 0.5, 0, 0.5], ["As", "2i", 0.4374, 0.4202, 0.7889], ["O", "2i", 0.0856, 0.0828, 0.4536], ["O", "2i", 0.221, 0.6653, 0.249], ["O", "2i", 0.2772, 0.2736, 1.0039], ["O", "2i", 0.3373, 0.3107, 0.6212], ["O", "2i", 0.3468, 0.7617, 0.7437]], "relaxed_in": "r²SCAN+U (U = 2.5 eV on Fe)", "starting_structure": "a calculated one from the Alexandria database"}, "ground_state": {"method": "r²SCAN+U", "program": "dft", "energy_above_hull_meV_per_atom": 87, "band_gap_eV": 1.06, "magnetic_order": "antiferromagnetic", "kind_of_order_is_decided_in_this_method": false}, "notes_on_the_results": {"notes": ["With 2% less and more volume (steps of 0.02 in ln V), and the shape and atoms relaxed, in the same magnetic order, the pressure changes by +1.37 and −1.17 GPa, which is a bulk modulus of 63.3 GPa. Each 1% of volume changes a by 0.13%, b by 0.12% and c by 0.61%, and the angles too.", "The r²SCAN+U gap changes by −12 meV when squeezed and by +15 meV when stretched, so dE/d ln V is 0.68 eV and dE/dP is −10.8 meV per GPa.", "The least direct gap changes by −14 meV when squeezed and by +16 meV when stretched, so its dE/d ln V is 0.73 eV and its dE/dP is −11.5 meV per GPa.", "The integral of the spin density's size, which is 0.39 μB per atom, changes by −0.10% when squeezed and by +0.09% when stretched, so d ln m/d ln V is 0.05.", "A slope of under 1 eV in the volume is within the method's error, so even its sign is unsure.", "The remaining notes are on the crystal's structure and ground state.", "The magnetic order is undecided, since the lowest states are too close to rank with confidence.", "The gap depends on the order: in r²SCAN+U and on the same k-points, another state, with a net moment of 1.0 μB per formula unit, has a gap that is 0.33 eV narrower.", "In its magnetic order, a distortion shifts atoms by up to 0.03 Å, which is averaged out in the structure that is given."]}, "run_times": {"this_property": ["r²SCAN+U relaxation in a fixed cell, 9 runs (30 atoms, 120 k-points, spin-polarised): from 3.3 min (4 steps) to 17 min (6 steps) on 16 vCPUs (Intel Xeon), summing to 72 min.", "r²SCAN+U single point with band energies, 3 runs (30 atoms, 120 k-points, bands at 78 k-points, spin-polarised): 98 s to 2.9 min each on 16 vCPUs (Intel Xeon), summing to 6.5 min.", "Together these used 21 vCPU-hours."]}}